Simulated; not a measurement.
{"material": "amorphous Hf₀.₇Sn₀.₃O₁.₇₁N₀.₁₉ on 4H-SiC", "family": "amorphous insulators on GaN and silicon carbide", "design": {"channel": "4H-SiC", "host": "Hf", "guest": "Sn", "share": 0.3, "nitrogen": 0.1}, "what": "one periodic stack of amorphous Hf₀.₇Sn₀.₃O₁.₇₁N₀.₁₉ and 4H-SiC(0001), with two interfaces", "formula": "Hf23Sn10C120H24N8O66Si120", "method": "Quenched from the melt with the learned potential PET-MAD, and partly relaxed in r²SCAN with the channel's inner planes held. The barriers use this stack's line-up, HSE06 edges for the channel, and dielectric-dependent PBE0 edges for the vibrating glass. The channel is two mirrored halves, whose backs are capped with hydrogen and face each other across a gap.", "check_against_measurements": {"summary": "Barriers for holes were compared with 18 photoemission values from three groups, mostly of simple oxides on GaN. A change of insulator within one group's values was 0.63 eV off, against 1.03 eV for predicting no change, but among the metal oxides alone it was hardly better than predicting no change. Barriers for electrons failed the same check (1.6 eV off, no better than no change), and oxynitrides, the interface's own dipole and the other properties are unchecked.", "properties": {"barrier for holes": {"bar": "missed, with an error in a change of 0.63 eV, where 0.5 was allowed and predicting no change gives 1.03", "least_change_taken_as_resolved": "0.65 eV"}}, "failed": {"barrier for electrons": "an error in a change of 1.63 eV, against a bar of 0.50 and 1.60 for predicting no change"}}, "known_limit": "Against 12 measured cases on GaN and SiC, ten of this method's conduction edges were within about 0.8 eV, as often high as low. MgO's was about 3 eV too low, and that of an oxide of Al and Ti 1.5 eV too high. So a change in the barrier for electrons between insulators was no better than predicting none.", "caveats": ["By our own rule, a cell is partly crystallised if its cations' strongest Bragg peak is over half a perfect crystal's. Glassy ones have 0.15 to 0.4 of it, and some lie between.", "The hybrid's gaps of these glasses can miss those of real films by about 2 eV either way. Silica's is 9.9 eV against a measured 8.9 (Afanas'ev and Stesmans, 2000), and MgO's barriers on GaN are 2.3 eV for holes and 0.1 for electrons, against a measured 1.2 and 2.8 (Supardan and colleagues, 2019)."], "against_photoemission": "This very pair wasn't compared. In the check's HfO₂ on 4H-SiC, the insulator's conduction edge over the channel's valence edge is 0.23 eV above one group's measured value, and the barrier for holes is 0.57 eV above one group's measured value. Nitrogen moves the valence edge, and this design may miss by another amount.", "quench_ps": 13.8, "partly_crystallised": false, "strongest_bragg_peak_of_the_cations": 0.279, "barriers_ev": {"electrons": 0.068, "holes": 1.18}, "r2scan_gap_at_one_k_point_ev": 0.056, "largest_force_left_ev_angstrom": 0.236, "structure_from_learned_potential": {"lattice_angstrom": [[9.228, 5.328, 0.0], [-9.228, 5.328, 0.0], [0.0, 0.0, 43.212]], "sites_fractional": [["Si", 0.0015, 0.5058, 0.6338], ["Si", 0.1645, 0.8373, 0.6343], ["Si", 0.0042, 0.0071, 0.6352], ["Si", 0.1663, 0.3377, 0.6344], ["Si", 0.3349, 0.6737, 0.6341], ["Si", 0.3368, 0.1739, 0.634], ["Si", 0.5019, 0.5057, 0.6338], ["Si", 0.6667, 0.8384, 0.6344], ["Si", 0.5023, 0.0056, 0.6333], ["Si", 0.6668, 0.341, 0.6339], ["Si", 0.8337, 0.6775, 0.6369], ["Si", 0.8336, 0.1737, 0.6338], ["C", 0.1677, 0.6718, 0.6195], ["C", 0.3337, 0.0036, 0.6201], ["C", 0.1687, 0.1716, 0.6194], ["C", 0.3341, 0.5059, 0.62], ["C", 0.5007, 0.8382, 0.619], ["C", 0.5014, 0.3391, 0.6187], ["C", 0.6683, 0.6727, 0.6197], ["C", 0.8357, 0.0059, 0.6206], ["C", 0.6673, 0.1728, 0.6191], ["C", 0.8349, 0.5089, 0.6209], ["C", 0.9999, 0.839, 0.6198], ["C", 0.0, 0.3385, 0.6192], ["Si", 0.1668, 0.6674, 0.576], ["Si", 0.3331, 0.0004, 0.5762], ["Si", 0.1668, 0.1672, 0.5762], ["Si", 0.3334, 0.501, 0.5763], ["Si", 0.5, 0.8338, 0.5758], ["Si", 0.5001, 0.3342, 0.5758], ["Si", 0.6674, 0.6677, 0.5763], ["Si", 0.834, 0.0009, 0.5765], ["Si", 0.6668, 0.1677, 0.5758], ["Si", 0.8335, 0.5021, 0.5767], ["Si", 0.9996, 0.8341, 0.5764], ["Si", 0.9999, 0.3341, 0.5759], ["C", 0.1667, 0.5, 0.5615], ["C", 0.3333, 0.8333, 0.5615], ["C", 0.1667, 1.0, 0.5615], ["C", 0.3333, 0.3333, 0.5615], ["C", 0.5, 0.6667, 0.5615], ["C", 0.5, 0.1667, 0.5615], ["C", 0.6667, 0.5, 0.5615], ["C", 0.8333, 0.8333, 0.5615], ["C", 0.6667, 1.0, 0.5615], ["C", 0.8333, 0.3333, 0.5615], ["C", 0.0, 0.6667, 0.5615], ["C", 0.0, 0.1667, 0.5615], ["Si", 0.1667, 0.5, 0.5176], ["Si", 0.3333, 0.8333, 0.5176], ["Si", 0.1667, 1.0, 0.5176], ["Si", 0.3333, 0.3333, 0.5176], ["Si", 0.5, 0.6667, 0.5176], ["Si", 0.5, 0.1667, 0.5176], ["Si", 0.6667, 0.5, 0.5176], ["Si", 0.8333, 0.8333, 0.5176], ["Si", 0.6667, 1.0, 0.5176], ["Si", 0.8333, 0.3333, 0.5176], ["Si", 0.0, 0.6667, 0.5176], ["Si", 0.0, 0.1667, 0.5176], ["C", 0.1667, 0.6667, 0.503], ["C", 0.3333, 0.0, 0.503], ["C", 0.1667, 0.1667, 0.503], ["C", 0.3333, 0.5, 0.503], ["C", 0.5, 0.8333, 0.503], ["C", 0.5, 0.3333, 0.503], ["C", 0.6667, 0.6667, 0.503], ["C", 0.8333, 0.0, 0.503], ["C", 0.6667, 0.1667, 0.503], ["C", 0.8333, 0.5, 0.503], ["C", 0.0, 0.8333, 0.503], ["C", 0.0, 0.3333, 0.503], ["Si", 0.1667, 0.6667, 0.4594], ["Si", 0.3333, 0.0, 0.4594], ["Si", 0.1667, 0.1667, 0.4594], ["Si", 0.3333, 0.5, 0.4594], ["Si", 0.5, 0.8333, 0.4594], ["Si", 0.5, 0.3333, 0.4594], ["Si", 0.6667, 0.6667, 0.4594], ["Si", 0.8333, 0.0, 0.4594], ["Si", 0.6667, 0.1667, 0.4594], ["Si", 0.8333, 0.5, 0.4594], ["Si", 0.0, 0.8333, 0.4594], ["Si", 0.0, 0.3333, 0.4594], ["C", 1.0, 0.5, 0.4449], ["C", 0.1667, 0.8333, 0.4449], ["C", 0.0, 0.0, 0.4449], ["C", 0.1667, 0.3333, 0.4449], ["C", 0.3333, 0.6667, 0.4449], ["C", 0.3333, 0.1667, 0.4449], ["C", 0.5, 0.5, 0.4449], ["C", 0.6667, 0.8333, 0.4449], ["C", 0.5, 1.0, 0.4449], ["C", 0.6667, 0.3333, 0.4449], ["C", 0.8333, 0.6667, 0.4449], ["C", 0.8333, 0.1667, 0.4449], ["Si", 1.0, 0.5, 0.4011], ["Si", 0.1667, 0.8333, 0.4011], ["Si", 0.0, 0.0, 0.4011], ["Si", 0.1667, 0.3333, 0.4011], ["Si", 0.3333, 0.6667, 0.4011], ["Si", 0.3333, 0.1667, 0.4011], ["Si", 0.5, 0.5, 0.4011], ["Si", 0.6667, 0.8333, 0.4011], ["Si", 0.5, 1.0, 0.4011], ["Si", 0.6667, 0.3333, 0.4011], ["Si", 0.8333, 0.6667, 0.4011], ["Si", 0.8333, 0.1667, 0.4011], ["C", 0.1667, 0.6667, 0.3865], ["C", 0.3333, 0.0, 0.3865], ["C", 0.1667, 0.1667, 0.3865], ["C", 0.3333, 0.5, 0.3865], ["C", 0.5, 0.8333, 0.3865], ["C", 0.5, 0.3333, 0.3865], ["C", 0.6667, 0.6667, 0.3865], ["C", 0.8333, 0.0, 0.3865], ["C", 0.6667, 0.1667, 0.3865], ["C", 0.8333, 0.5, 0.3865], ["C", 0.0, 0.8333, 0.3865], ["C", 0.0, 0.3333, 0.3865], ["H", 0.1667, 0.6667, 0.3618], ["H", 0.3333, 0.0, 0.3618], ["H", 0.1667, 0.1667, 0.3618], ["H", 0.3333, 0.5, 0.3618], ["H", 0.5, 0.8333, 0.3618], ["H", 0.5, 0.3333, 0.3618], ["H", 0.6667, 0.6667, 0.3618], ["H", 0.8333, 0.0, 0.3618], ["H", 0.6667, 0.1667, 0.3618], ["H", 0.8333, 0.5, 0.3618], ["H", 0.0, 0.8333, 0.3618], ["H", 0.0, 0.3333, 0.3618], ["Si", 1.0, 0.4976, 0.999], ["Si", 0.166, 0.8316, 0.9981], ["Si", 0.9972, 0.9925, 0.0006], ["Si", 0.1615, 0.3272, 0.001], ["Si", 0.336, 0.6717, 0.9989], ["Si", 0.3292, 0.1634, 0.0007], ["Si", 0.4992, 0.4994, 0.9978], ["Si", 0.6694, 0.8322, 0.0003], ["Si", 0.502, 0.0036, 0.0009], ["Si", 0.6606, 0.3297, 0.0003], ["Si", 0.8316, 0.6606, 0.9984], ["Si", 0.8301, 0.1634, 0.9985], ["C", 0.1666, 0.666, 0.0141], ["C", 0.3316, 0.9984, 0.0148], ["C", 0.1628, 0.1622, 0.015], ["C", 0.3312, 0.4988, 0.0132], ["C", 0.5022, 0.8348, 0.0147], ["C", 0.4958, 0.3321, 0.0143], ["C", 0.6652, 0.6628, 0.0142], ["C", 0.8342, 0.9997, 0.0145], ["C", 0.6677, 0.1678, 0.015], ["C", 0.8309, 0.4951, 0.0144], ["C", 0.9983, 0.8283, 0.0145], ["C", 0.9971, 0.3296, 0.0145], ["Si", 0.1667, 0.6668, 0.0576], ["Si", 0.3327, 0.9993, 0.0581], ["Si", 0.1658, 0.1657, 0.0585], ["Si", 0.3332, 0.5002, 0.0575], ["Si", 0.5001, 0.8334, 0.058], ["Si", 0.4995, 0.3337, 0.058], ["Si", 0.6663, 0.6656, 0.0577], ["Si", 0.8335, 0.0001, 0.058], ["Si", 0.6674, 0.1672, 0.0582], ["Si", 0.8331, 0.4993, 0.0578], ["Si", 0.9996, 0.832, 0.0578], ["Si", 0.9991, 0.3327, 0.058], ["C", 0.1667, 0.5, 0.0727], ["C", 0.3333, 0.8333, 0.0727], ["C", 0.1667, 1.0, 0.0727], ["C", 0.3333, 0.3333, 0.0727], ["C", 0.5, 0.6667, 0.0727], ["C", 0.5, 0.1667, 0.0727], ["C", 0.6667, 0.5, 0.0727], ["C", 0.8333, 0.8333, 0.0727], ["C", 0.6667, 1.0, 0.0727], ["C", 0.8333, 0.3333, 0.0727], ["C", 0.0, 0.6667, 0.0727], ["C", 0.0, 0.1667, 0.0727], ["Si", 0.1667, 0.5, 0.1165], ["Si", 0.3333, 0.8333, 0.1165], ["Si", 0.1667, 1.0, 0.1165], ["Si", 0.3333, 0.3333, 0.1165], ["Si", 0.5, 0.6667, 0.1165], ["Si", 0.5, 0.1667, 0.1165], ["Si", 0.6667, 0.5, 0.1165], ["Si", 0.8333, 0.8333, 0.1165], ["Si", 0.6667, 1.0, 0.1165], ["Si", 0.8333, 0.3333, 0.1165], ["Si", 0.0, 0.6667, 0.1165], ["Si", 0.0, 0.1667, 0.1165], ["C", 0.1667, 0.6667, 0.1311], ["C", 0.3333, 0.0, 0.1311], ["C", 0.1667, 0.1667, 0.1311], ["C", 0.3333, 0.5, 0.1311], ["C", 0.5, 0.8333, 0.1311], ["C", 0.5, 0.3333, 0.1311], ["C", 0.6667, 0.6667, 0.1311], ["C", 0.8333, 0.0, 0.1311], ["C", 0.6667, 0.1667, 0.1311], ["C", 0.8333, 0.5, 0.1311], ["C", 0.0, 0.8333, 0.1311], ["C", 0.0, 0.3333, 0.1311], ["Si", 0.1667, 0.6667, 0.1748], ["Si", 0.3333, 0.0, 0.1748], ["Si", 0.1667, 0.1667, 0.1748], ["Si", 0.3333, 0.5, 0.1748], ["Si", 0.5, 0.8333, 0.1748], ["Si", 0.5, 0.3333, 0.1748], ["Si", 0.6667, 0.6667, 0.1748], ["Si", 0.8333, 0.0, 0.1748], ["Si", 0.6667, 0.1667, 0.1748], ["Si", 0.8333, 0.5, 0.1748], ["Si", 0.0, 0.8333, 0.1748], ["Si", 0.0, 0.3333, 0.1748], ["C", 1.0, 0.5, 0.1892], ["C", 0.1667, 0.8333, 0.1892], ["C", 0.0, 0.0, 0.1892], ["C", 0.1667, 0.3333, 0.1892], ["C", 0.3333, 0.6667, 0.1892], ["C", 0.3333, 0.1667, 0.1892], ["C", 0.5, 0.5, 0.1892], ["C", 0.6667, 0.8333, 0.1892], ["C", 0.5, 1.0, 0.1892], ["C", 0.6667, 0.3333, 0.1892], ["C", 0.8333, 0.6667, 0.1892], ["C", 0.8333, 0.1667, 0.1892], ["Si", 1.0, 0.5, 0.2331], ["Si", 0.1667, 0.8333, 0.2331], ["Si", 0.0, 0.0, 0.2331], ["Si", 0.1667, 0.3333, 0.2331], ["Si", 0.3333, 0.6667, 0.2331], ["Si", 0.3333, 0.1667, 0.2331], ["Si", 0.5, 0.5, 0.2331], ["Si", 0.6667, 0.8333, 0.2331], ["Si", 0.5, 1.0, 0.2331], ["Si", 0.6667, 0.3333, 0.2331], ["Si", 0.8333, 0.6667, 0.2331], ["Si", 0.8333, 0.1667, 0.2331], ["C", 0.1667, 0.6667, 0.2477], ["C", 0.3333, 0.0, 0.2477], ["C", 0.1667, 0.1667, 0.2477], ["C", 0.3333, 0.5, 0.2477], ["C", 0.5, 0.8333, 0.2477], ["C", 0.5, 0.3333, 0.2477], ["C", 0.6667, 0.6667, 0.2477], ["C", 0.8333, 0.0, 0.2477], ["C", 0.6667, 0.1667, 0.2477], ["C", 0.8333, 0.5, 0.2477], ["C", 0.0, 0.8333, 0.2477], ["C", 0.0, 0.3333, 0.2477], ["H", 0.1667, 0.6667, 0.2724], ["H", 0.3333, 0.0, 0.2724], ["H", 0.1667, 0.1667, 0.2724], ["H", 0.3333, 0.5, 0.2724], ["H", 0.5, 0.8333, 0.2724], ["H", 0.5, 0.3333, 0.2724], ["H", 0.6667, 0.6667, 0.2724], ["H", 0.8333, 0.0, 0.2724], ["H", 0.6667, 0.1667, 0.2724], ["H", 0.8333, 0.5, 0.2724], ["H", 0.0, 0.8333, 0.2724], ["H", 0.0, 0.3333, 0.2724], ["O", 0.1731, 0.0229, 0.7236], ["Hf", 0.6396, 0.9881, 0.8339], ["Hf", 0.9669, 0.0036, 0.8601], ["O", 0.6427, 0.3267, 0.962], ["Sn", 0.3909, 0.5405, 0.862], ["O", 0.656, 0.8419, 0.6715], ["O", 0.6853, 0.4818, 0.8421], ["O", 0.5198, 0.1755, 0.7327], ["N", 0.8745, 0.8944, 0.744], ["Sn", 0.4569, 0.2691, 0.929], ["N", 0.1274, 0.5157, 0.7306], ["O", 0.7093, 0.7078, 0.9034], ["O", 0.7436, 0.902, 0.8553], ["O", 0.2003, 0.0481, 0.7834], ["Sn", 0.6968, 0.676, 0.8567], ["Hf", 0.1843, 0.4948, 0.9382], ["O", 0.789, 0.2931, 0.9077], ["Hf", 0.544, 0.5268, 0.7157], ["O", 0.8184, 0.1513, 0.9611], ["O", 0.6844, 0.578, 0.7501], ["N", 0.1569, 0.331, 0.6732], ["Hf", 0.0176, 0.0868, 0.7689], ["O", 0.9247, 0.1026, 0.9037], ["Hf", 0.6895, 0.1532, 0.768], ["O", 0.3499, 0.3754, 0.7297], ["O", 0.827, 0.1884, 0.6719], ["O", 0.686, 0.8356, 0.9633], ["O", 0.2049, 0.8083, 0.7802], ["O", 0.6748, 0.6796, 0.8064], ["Hf", 0.6869, 0.4969, 0.7943], ["O", 0.5556, 0.8835, 0.9162], ["Sn", 0.0795, 0.6031, 0.8728], ["O", 0.0173, 0.0101, 0.6733], ["O", 0.3409, 0.8517, 0.7229], ["O", 0.6532, 0.0243, 0.727], ["O", 0.6397, 0.0912, 0.8739], ["Hf", 0.2798, 0.7128, 0.809], ["O", 0.0633, 0.9686, 0.9018], ["O", 0.6596, 0.9404, 0.7882], ["O", 0.386, 0.6298, 0.7868], ["O", 0.2858, 0.2679, 0.9098], ["Hf", 0.6785, 0.7802, 0.7666], ["Hf", 0.3338, 0.0023, 0.753], ["N", 0.174, 0.8381, 0.9586], ["Hf", 0.9984, 0.8005, 0.9332], ["O", 0.5088, 0.5094, 0.6708], ["Hf", 0.8277, 0.4662, 0.9354], ["Hf", 0.3625, 0.8728, 0.9345], ["O", 0.0887, 0.4585, 0.8996], ["O", 0.1447, 0.7605, 0.8393], ["O", 0.0642, 0.2165, 0.7292], ["O", 0.1873, 0.2914, 0.7886], ["Sn", 0.5541, 0.6941, 0.9322], ["O", 0.5156, 0.0105, 0.6713], ["Hf", 0.3246, 0.2213, 0.8178], ["Hf", 0.3305, 0.9788, 0.8655], ["N", 0.003, 0.4872, 0.9599], ["Sn", 0.6506, 0.1877, 0.6983], ["O", 0.8361, 0.7016, 0.6743], ["Hf", 0.2577, 0.4612, 0.7607], ["Hf", 0.5209, 0.8443, 0.7034], ["O", 0.6222, 0.3911, 0.902], ["Hf", 0.7383, 0.0873, 0.9176], ["Sn", 0.1703, 0.6856, 0.7], ["O", 0.9029, 0.192, 0.7787], ["O", 0.3054, 0.3426, 0.8474], ["O", 0.4679, 0.1804, 0.8472], ["O", 0.148, 0.8259, 0.672], ["N", 0.5207, 0.6897, 0.7306], ["O", 0.9095, 0.4326, 0.8499], ["O", 0.485, 0.3423, 0.7903], ["N", 0.8373, 0.6486, 0.9596], ["O", 0.4984, 0.5008, 0.9595], ["Hf", 0.9637, 0.3188, 0.8186], ["O", 0.1493, 0.3128, 0.9621], ["O", 0.5076, 0.0214, 0.9638], ["O", 0.1832, 0.0232, 0.845], ["O", 0.3452, 0.1806, 0.6713], ["O", 0.995, 0.1927, 0.8449], ["O", 0.9194, 0.6554, 0.7889], ["O", 0.3148, 0.1676, 0.9631], ["O", 0.0093, 0.6952, 0.7253], ["Sn", 0.9737, 0.5418, 0.7586], ["N", 0.3478, 0.6857, 0.959], ["O", 0.4232, 0.8772, 0.8383], ["O", 0.4863, 0.0496, 0.7844], ["O", 0.7358, 0.1981, 0.8201], ["O", 0.3998, 0.0659, 0.9088], ["O", 0.0153, 0.5094, 0.672], ["O", 0.2258, 0.5684, 0.8458], ["O", 0.0034, 0.9838, 0.9623], ["O", 0.9577, 0.9745, 0.8094], ["O", 0.3718, 0.5649, 0.9078], ["Hf", 0.101, 0.1407, 0.929], ["O", 0.3385, 0.6957, 0.6723], ["Sn", 0.2076, 0.2011, 0.699], ["Sn", 0.0023, 0.3344, 0.7011], ["Hf", 0.9685, 0.8504, 0.7077], ["O", 0.8284, 0.3111, 0.7254], ["O", 0.7855, 0.3818, 0.7778], ["O", 0.0978, 0.506, 0.7914], ["O", 0.9125, 0.7874, 0.8502], ["Hf", 0.0523, 0.8448, 0.8099], ["Hf", 0.6869, 0.3059, 0.8656], ["O", 0.9483, 0.6285, 0.9038], ["O", 0.6637, 0.3437, 0.6714], ["O", 0.2459, 0.7911, 0.8946]]}, "structure_after_r2scan": {"lattice_angstrom": [[9.228, 5.328, 0.0], [-9.228, 5.328, 0.0], [0.0, 0.0, 43.212]], "sites_fractional": [["Si", 0.0016, 0.5035, 0.6339], ["Si", 0.1639, 0.8346, 0.6348], ["Si", 0.0034, 0.004, 0.6353], ["Si", 0.166, 0.3347, 0.6345], ["Si", 0.3346, 0.6718, 0.6342], ["Si", 0.3364, 0.1712, 0.6343], ["Si", 0.5009, 0.5034, 0.6335], ["Si", 0.6664, 0.8361, 0.6343], ["Si", 0.5016, 0.0031, 0.6337], ["Si", 0.6658, 0.3382, 0.6345], ["Si", 0.8323, 0.6737, 0.6365], ["Si", 0.8326, 0.1713, 0.6341], ["C", 0.1672, 0.6698, 0.6197], ["C", 0.3328, 0.001, 0.6205], ["C", 0.1681, 0.1687, 0.6196], ["C", 0.3327, 0.5034, 0.6201], ["C", 0.5001, 0.8362, 0.6192], ["C", 0.5006, 0.3364, 0.619], ["C", 0.6673, 0.6702, 0.6196], ["C", 0.8352, 0.004, 0.6209], ["C", 0.6664, 0.1704, 0.6194], ["C", 0.8341, 0.5054, 0.6211], ["C", 0.9992, 0.8362, 0.6201], ["C", 0.9993, 0.3359, 0.6195], ["Si", 0.167, 0.6674, 0.5761], ["Si", 0.3331, 0.0001, 0.5764], ["Si", 0.1671, 0.167, 0.5762], ["Si", 0.3333, 0.5008, 0.5763], ["Si", 0.5, 0.8337, 0.5759], ["Si", 0.5003, 0.3339, 0.5759], ["Si", 0.6674, 0.6675, 0.5763], ["Si", 0.8342, 0.0009, 0.5766], ["Si", 0.6668, 0.1675, 0.576], ["Si", 0.8335, 0.5015, 0.5767], ["Si", 0.9998, 0.8339, 0.5765], ["Si", 0.0, 0.3338, 0.5761], ["C", 0.1667, 0.5, 0.5615], ["C", 0.3333, 0.8333, 0.5615], ["C", 0.1667, 1.0, 0.5615], ["C", 0.3333, 0.3333, 0.5615], ["C", 0.5, 0.6667, 0.5615], ["C", 0.5, 0.1667, 0.5615], ["C", 0.6667, 0.5, 0.5615], ["C", 0.8333, 0.8333, 0.5615], ["C", 0.6667, 1.0, 0.5615], ["C", 0.8333, 0.3333, 0.5615], ["C", 0.0, 0.6667, 0.5615], ["C", 0.0, 0.1667, 0.5615], ["Si", 0.1667, 0.5, 0.5176], ["Si", 0.3333, 0.8333, 0.5176], ["Si", 0.1667, 1.0, 0.5176], ["Si", 0.3333, 0.3333, 0.5176], ["Si", 0.5, 0.6667, 0.5176], ["Si", 0.5, 0.1667, 0.5176], ["Si", 0.6667, 0.5, 0.5176], ["Si", 0.8333, 0.8333, 0.5176], ["Si", 0.6667, 1.0, 0.5176], ["Si", 0.8333, 0.3333, 0.5176], ["Si", 0.0, 0.6667, 0.5176], ["Si", 0.0, 0.1667, 0.5176], ["C", 0.1667, 0.6667, 0.503], ["C", 0.3333, 0.0, 0.503], ["C", 0.1667, 0.1667, 0.503], ["C", 0.3333, 0.5, 0.503], ["C", 0.5, 0.8333, 0.503], ["C", 0.5, 0.3333, 0.503], ["C", 0.6667, 0.6667, 0.503], ["C", 0.8333, 0.0, 0.503], ["C", 0.6667, 0.1667, 0.503], ["C", 0.8333, 0.5, 0.503], ["C", 0.0, 0.8333, 0.503], ["C", 0.0, 0.3333, 0.503], ["Si", 0.1667, 0.6667, 0.4594], ["Si", 0.3333, 0.0, 0.4594], ["Si", 0.1667, 0.1667, 0.4594], ["Si", 0.3333, 0.5, 0.4594], ["Si", 0.5, 0.8333, 0.4594], ["Si", 0.5, 0.3333, 0.4594], ["Si", 0.6667, 0.6667, 0.4594], ["Si", 0.8333, 0.0, 0.4594], ["Si", 0.6667, 0.1667, 0.4594], ["Si", 0.8333, 0.5, 0.4594], ["Si", 0.0, 0.8333, 0.4594], ["Si", 0.0, 0.3333, 0.4594], ["C", 1.0, 0.5, 0.4449], ["C", 0.1667, 0.8333, 0.4449], ["C", 0.0, 0.0, 0.4449], ["C", 0.1667, 0.3333, 0.4449], ["C", 0.3333, 0.6667, 0.4449], ["C", 0.3333, 0.1667, 0.4449], ["C", 0.5, 0.5, 0.4449], ["C", 0.6667, 0.8333, 0.4449], ["C", 0.5, 1.0, 0.4449], ["C", 0.6667, 0.3333, 0.4449], ["C", 0.8333, 0.6667, 0.4449], ["C", 0.8333, 0.1667, 0.4449], ["Si", 1.0, 0.5, 0.4011], ["Si", 0.1667, 0.8333, 0.4011], ["Si", 0.0, 0.0, 0.4011], ["Si", 0.1667, 0.3333, 0.4011], ["Si", 0.3333, 0.6667, 0.4011], ["Si", 0.3333, 0.1667, 0.4011], ["Si", 0.5, 0.5, 0.4011], ["Si", 0.6667, 0.8333, 0.4011], ["Si", 0.5, 1.0, 0.4011], ["Si", 0.6667, 0.3333, 0.4011], ["Si", 0.8333, 0.6667, 0.4011], ["Si", 0.8333, 0.1667, 0.4011], ["C", 0.1667, 0.6667, 0.3865], ["C", 0.3333, 0.0, 0.3865], ["C", 0.1667, 0.1667, 0.3865], ["C", 0.3333, 0.5, 0.3865], ["C", 0.5, 0.8333, 0.3865], ["C", 0.5, 0.3333, 0.3865], ["C", 0.6667, 0.6667, 0.3865], ["C", 0.8333, 0.0, 0.3865], ["C", 0.6667, 0.1667, 0.3865], ["C", 0.8333, 0.5, 0.3865], ["C", 0.0, 0.8333, 0.3865], ["C", 0.0, 0.3333, 0.3865], ["H", 0.1667, 0.6667, 0.3618], ["H", 0.3333, 0.0, 0.3618], ["H", 0.1667, 0.1667, 0.3618], ["H", 0.3333, 0.5, 0.3618], ["H", 0.5, 0.8333, 0.3618], ["H", 0.5, 0.3333, 0.3618], ["H", 0.6667, 0.6667, 0.3618], ["H", 0.8333, 0.0, 0.3618], ["H", 0.6667, 0.1667, 0.3618], ["H", 0.8333, 0.5, 0.3618], ["H", 0.0, 0.8333, 0.3618], ["H", 0.0, 0.3333, 0.3618], ["Si", 0.9989, 0.4976, 0.9996], ["Si", 0.1665, 0.8303, 0.9985], ["Si", 0.9995, 0.9915, 0.0012], ["Si", 0.1631, 0.3256, 0.0017], ["Si", 0.3339, 0.6671, 0.9986], ["Si", 0.3358, 0.1658, 0.9998], ["Si", 0.4997, 0.4985, 0.9982], ["Si", 0.6698, 0.8311, 0.9995], ["Si", 0.5052, 0.0016, 0.999], ["Si", 0.6642, 0.3293, 0.0009], ["Si", 0.833, 0.6598, 0.9992], ["Si", 0.8348, 0.1619, 0.9979], ["C", 0.1666, 0.6644, 0.0143], ["C", 0.3353, 0.9978, 0.0136], ["C", 0.166, 0.1607, 0.0149], ["C", 0.3315, 0.4968, 0.0135], ["C", 0.5018, 0.8323, 0.0138], ["C", 0.499, 0.3328, 0.0145], ["C", 0.6655, 0.6628, 0.0141], ["C", 0.8347, 0.9972, 0.0144], ["C", 0.6698, 0.1644, 0.014], ["C", 0.832, 0.4943, 0.0153], ["C", 0.9992, 0.8269, 0.0149], ["C", 0.9974, 0.3275, 0.0147], ["Si", 0.1667, 0.6665, 0.0578], ["Si", 0.3339, 0.9995, 0.0576], ["Si", 0.1668, 0.1657, 0.0584], ["Si", 0.3333, 0.4999, 0.0577], ["Si", 0.5003, 0.8333, 0.0577], ["Si", 0.4999, 0.3338, 0.058], ["Si", 0.6669, 0.6659, 0.0578], ["Si", 0.8334, 0.9998, 0.058], ["Si", 0.6676, 0.166, 0.0578], ["Si", 0.8334, 0.4998, 0.0584], ["Si", 0.9999, 0.8319, 0.0582], ["Si", 0.9989, 0.333, 0.0582], ["C", 0.1667, 0.5, 0.0727], ["C", 0.3333, 0.8333, 0.0727], ["C", 0.1667, 1.0, 0.0727], ["C", 0.3333, 0.3333, 0.0727], ["C", 0.5, 0.6667, 0.0727], ["C", 0.5, 0.1667, 0.0727], ["C", 0.6667, 0.5, 0.0727], ["C", 0.8333, 0.8333, 0.0727], ["C", 0.6667, 1.0, 0.0727], ["C", 0.8333, 0.3333, 0.0727], ["C", 0.0, 0.6667, 0.0727], ["C", 0.0, 0.1667, 0.0727], ["Si", 0.1667, 0.5, 0.1165], ["Si", 0.3333, 0.8333, 0.1165], ["Si", 0.1667, 1.0, 0.1165], ["Si", 0.3333, 0.3333, 0.1165], ["Si", 0.5, 0.6667, 0.1165], ["Si", 0.5, 0.1667, 0.1165], ["Si", 0.6667, 0.5, 0.1165], ["Si", 0.8333, 0.8333, 0.1165], ["Si", 0.6667, 1.0, 0.1165], ["Si", 0.8333, 0.3333, 0.1165], ["Si", 0.0, 0.6667, 0.1165], ["Si", 0.0, 0.1667, 0.1165], ["C", 0.1667, 0.6667, 0.1311], ["C", 0.3333, 0.0, 0.1311], ["C", 0.1667, 0.1667, 0.1311], ["C", 0.3333, 0.5, 0.1311], ["C", 0.5, 0.8333, 0.1311], ["C", 0.5, 0.3333, 0.1311], ["C", 0.6667, 0.6667, 0.1311], ["C", 0.8333, 0.0, 0.1311], ["C", 0.6667, 0.1667, 0.1311], ["C", 0.8333, 0.5, 0.1311], ["C", 0.0, 0.8333, 0.1311], ["C", 0.0, 0.3333, 0.1311], ["Si", 0.1667, 0.6667, 0.1748], ["Si", 0.3333, 0.0, 0.1748], ["Si", 0.1667, 0.1667, 0.1748], ["Si", 0.3333, 0.5, 0.1748], ["Si", 0.5, 0.8333, 0.1748], ["Si", 0.5, 0.3333, 0.1748], ["Si", 0.6667, 0.6667, 0.1748], ["Si", 0.8333, 0.0, 0.1748], ["Si", 0.6667, 0.1667, 0.1748], ["Si", 0.8333, 0.5, 0.1748], ["Si", 0.0, 0.8333, 0.1748], ["Si", 0.0, 0.3333, 0.1748], ["C", 1.0, 0.5, 0.1892], ["C", 0.1667, 0.8333, 0.1892], ["C", 0.0, 0.0, 0.1892], ["C", 0.1667, 0.3333, 0.1892], ["C", 0.3333, 0.6667, 0.1892], ["C", 0.3333, 0.1667, 0.1892], ["C", 0.5, 0.5, 0.1892], ["C", 0.6667, 0.8333, 0.1892], ["C", 0.5, 1.0, 0.1892], ["C", 0.6667, 0.3333, 0.1892], ["C", 0.8333, 0.6667, 0.1892], ["C", 0.8333, 0.1667, 0.1892], ["Si", 1.0, 0.5, 0.2331], ["Si", 0.1667, 0.8333, 0.2331], ["Si", 0.0, 0.0, 0.2331], ["Si", 0.1667, 0.3333, 0.2331], ["Si", 0.3333, 0.6667, 0.2331], ["Si", 0.3333, 0.1667, 0.2331], ["Si", 0.5, 0.5, 0.2331], ["Si", 0.6667, 0.8333, 0.2331], ["Si", 0.5, 1.0, 0.2331], ["Si", 0.6667, 0.3333, 0.2331], ["Si", 0.8333, 0.6667, 0.2331], ["Si", 0.8333, 0.1667, 0.2331], ["C", 0.1667, 0.6667, 0.2477], ["C", 0.3333, 0.0, 0.2477], ["C", 0.1667, 0.1667, 0.2477], ["C", 0.3333, 0.5, 0.2477], ["C", 0.5, 0.8333, 0.2477], ["C", 0.5, 0.3333, 0.2477], ["C", 0.6667, 0.6667, 0.2477], ["C", 0.8333, 0.0, 0.2477], ["C", 0.6667, 0.1667, 0.2477], ["C", 0.8333, 0.5, 0.2477], ["C", 0.0, 0.8333, 0.2477], ["C", 0.0, 0.3333, 0.2477], ["H", 0.1667, 0.6667, 0.2724], ["H", 0.3333, 0.0, 0.2724], ["H", 0.1667, 0.1667, 0.2724], ["H", 0.3333, 0.5, 0.2724], ["H", 0.5, 0.8333, 0.2724], ["H", 0.5, 0.3333, 0.2724], ["H", 0.6667, 0.6667, 0.2724], ["H", 0.8333, 0.0, 0.2724], ["H", 0.6667, 0.1667, 0.2724], ["H", 0.8333, 0.5, 0.2724], ["H", 0.0, 0.8333, 0.2724], ["H", 0.0, 0.3333, 0.2724], ["O", 0.1665, 0.0163, 0.725], ["Hf", 0.6228, 0.9613, 0.8339], ["Hf", 0.9501, 0.9791, 0.8594], ["O", 0.6565, 0.324, 0.9636], ["Sn", 0.3792, 0.5243, 0.8604], ["O", 0.6556, 0.8372, 0.6715], ["O", 0.6733, 0.4573, 0.8418], ["O", 0.5187, 0.1621, 0.7341], ["N", 0.8705, 0.8797, 0.7437], ["Sn", 0.3945, 0.2357, 0.9205], ["N", 0.126, 0.507, 0.7304], ["O", 0.6975, 0.6824, 0.903], ["O", 0.7275, 0.8738, 0.8534], ["O", 0.1909, 0.0292, 0.7842], ["Sn", 0.6872, 0.6524, 0.8558], ["Hf", 0.1888, 0.4796, 0.9369], ["O", 0.7629, 0.2743, 0.9068], ["Hf", 0.5409, 0.5171, 0.715], ["O", 0.8407, 0.149, 0.9596], ["O", 0.6765, 0.5554, 0.7499], ["N", 0.1546, 0.3223, 0.6735], ["Hf", 0.014, 0.0677, 0.7683], ["O", 0.86, 0.0628, 0.9019], ["Hf", 0.6806, 0.1305, 0.7684], ["O", 0.3476, 0.3642, 0.7297], ["O", 0.8256, 0.1854, 0.6725], ["O", 0.6799, 0.8339, 0.9619], ["O", 0.1999, 0.795, 0.7808], ["O", 0.665, 0.6549, 0.8063], ["Hf", 0.6725, 0.4711, 0.7933], ["O", 0.531, 0.8538, 0.9142], ["Sn", 0.0612, 0.5768, 0.8726], ["O", 0.0165, 0.004, 0.6736], ["O", 0.3399, 0.8434, 0.7237], ["O", 0.6576, 0.0202, 0.7264], ["O", 0.5978, 0.0568, 0.8749], ["Hf", 0.2589, 0.6808, 0.8076], ["O", 0.0261, 0.9579, 0.9036], ["O", 0.6481, 0.918, 0.7885], ["O", 0.3692, 0.6007, 0.7866], ["O", 0.2182, 0.2463, 0.9121], ["Hf", 0.677, 0.764, 0.7669], ["Hf", 0.3295, 0.9899, 0.7539], ["N", 0.1671, 0.8305, 0.9589], ["Hf", 0.9943, 0.7913, 0.9317], ["O", 0.5034, 0.504, 0.6706], ["Hf", 0.813, 0.4485, 0.9346], ["Hf", 0.3434, 0.8528, 0.9342], ["O", 0.0667, 0.4365, 0.902], ["O", 0.1319, 0.7346, 0.8392], ["O", 0.0643, 0.2142, 0.7308], ["O", 0.1747, 0.2725, 0.7911], ["Sn", 0.5485, 0.6817, 0.9315], ["O", 0.5148, 0.0062, 0.6719], ["Hf", 0.3093, 0.1998, 0.8186], ["Hf", 0.3199, 0.9487, 0.863], ["N", 0.9952, 0.4845, 0.9601], ["Sn", 0.6483, 0.1826, 0.6988], ["O", 0.832, 0.6931, 0.6742], ["Hf", 0.2418, 0.4335, 0.7603], ["Hf", 0.5213, 0.8367, 0.7034], ["O", 0.5782, 0.3555, 0.8999], ["Hf", 0.6921, 0.0642, 0.9201], ["Sn", 0.1694, 0.6785, 0.7006], ["O", 0.8921, 0.168, 0.7799], ["O", 0.3113, 0.3228, 0.8514], ["O", 0.4513, 0.1515, 0.8451], ["O", 0.1456, 0.8196, 0.6727], ["N", 0.5257, 0.6838, 0.7306], ["O", 0.8955, 0.4073, 0.85], ["O", 0.4687, 0.319, 0.7908], ["N", 0.8362, 0.6423, 0.9599], ["O", 0.4968, 0.5046, 0.9602], ["Hf", 0.9574, 0.2953, 0.8191], ["O", 0.1415, 0.306, 0.9636], ["O", 0.5159, 0.0094, 0.9606], ["O", 0.1693, 0.9968, 0.8456], ["O", 0.3433, 0.1751, 0.6719], ["O", 0.9963, 0.1743, 0.8461], ["O", 0.9092, 0.6302, 0.7883], ["O", 0.331, 0.168, 0.9626], ["O", 0.0052, 0.6829, 0.7255], ["Sn", 0.9543, 0.5123, 0.7566], ["N", 0.3364, 0.6739, 0.9587], ["O", 0.4077, 0.8398, 0.8371], ["O", 0.4797, 0.0312, 0.7856], ["O", 0.7276, 0.1735, 0.8231], ["O", 0.3586, 0.0371, 0.9069], ["O", 0.017, 0.5053, 0.6721], ["O", 0.2017, 0.532, 0.8455], ["O", 0.9977, 0.975, 0.963], ["O", 0.9446, 0.9497, 0.8084], ["O", 0.3656, 0.5445, 0.907], ["Hf", 0.0252, 0.1203, 0.9306], ["O", 0.3383, 0.6919, 0.6727], ["Sn", 0.2027, 0.1911, 0.699], ["Sn", 0.002, 0.3296, 0.7004], ["Hf", 0.9657, 0.8379, 0.7071], ["O", 0.8306, 0.3145, 0.7255], ["O", 0.7707, 0.3544, 0.7794], ["O", 0.0795, 0.4801, 0.7903], ["O", 0.9029, 0.7636, 0.8499], ["Hf", 0.04, 0.8206, 0.8091], ["Hf", 0.668, 0.2779, 0.8638], ["O", 0.936, 0.6149, 0.9033], ["O", 0.661, 0.3385, 0.6722], ["O", 0.2305, 0.764, 0.8948]]}, "definitions": "The barrier for holes is the channel's valence edge less the insulator's, and that for electrons is the insulator's conduction edge less the channel's. By our own rule, the glass's valence edge passes over one filled level for every 20 anions, which in oxides usually puts it 0.2 to 0.7 eV under the highest, and with nitrogen can put it further. Its conduction edge passes over up to as many empty levels that are spread over fewer than ten atoms.", "run_times": ["r²SCAN and HSE06 on the channel's crystal (8 atoms): 8 s on 16 vCPUs (Intel Xeon).", "melt, quench and vibrations of the glass with PET-MAD, 6 runs (105 atoms): 1,561 to 1,660 s each on 4 vCPUs (AMD EPYC).", "r²SCAN relaxation of the glass in the DFT code, 6 runs (105 atoms): 185 to 897 s each on 16 vCPUs (AMD EPYC).", "levels of the glass in the DFT code, once with HSE06 and twice with dielectric-dependent PBE0, 6 runs (105 atoms): 459 to 906 s each on 16 vCPUs (AMD EPYC, Intel Xeon).", "melt and quench of the insulator on the channel with PET-MAD, 10 runs (275 atoms): 801 to 3,476 s each on 16 vCPUs (AMD EPYC, Intel Xeon).", "r²SCAN relaxation of the stack in the DFT code, 10 runs (371 atoms): 327 to 1,186 s each on 16 vCPUs (AMD EPYC, Intel Xeon)."]}